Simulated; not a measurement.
{"formula": "Sc3Te4", "space_group": "C2/m", "property": "relaxed structure and formation energy", "method": {"name": "r²SCAN+rVV10", "program": "dft", "known_error": "On compounds with a large volume per atom in our tests, it missed measured formation enthalpies by 0.06 eV per atom and volumes by 1.7% on average. Its competing phases and elements may have used any of our builds. Put on one zero, their energies agreed within 0.13 meV per atom in nine of ten, but about one magnetic run in fifty ended in another state."}, "notes": ["A learned potential took the relaxation's first steps, and DFT finished it. No distortion of lower symmetry was looked for, except any that an order of spins or orbitals brings, so the crystal may be unstable against one.", "The values with spin–orbit coupling rest on a further run, with no atom moved and the spins started along c. All the others leave it out.", "The hull is built from a list of measured and predicted phases of these elements, in the same method. Most of those were relaxed by a learned potential and then loosely by DFT, which in a few left the potential's cell as it was.", "In our tests the cohesive energies of 22 transition metals missed by 0.4 eV per atom on average, and a compound carries its elements' errors in proportion.", "The states at the Fermi level are averaged over about 0.1 eV.", "A label such as Sc1 counts that element's sites, in the structure's order.", "The formation energy is relative to hcp Sc (ferromagnetic in r²SCAN+rVV10, unlike the real metal; the moments lower that metal by about 40 meV per Sc atom) and trigonal Te."], "caution": "Some of these results are doubtful; see the notes after them.", "values": {"formation_energy_eV_per_atom": -1.45, "energy_above_hull_meV_per_atom": 5, "cohesive_energy_eV_per_atom": 4.69, "band_gap_eV": 0.0, "states_at_fermi_level_per_eV_per_atom": 0.33, "unenhanced_sommerfeld_coefficient_mJ_per_K2_per_mol_of_atoms": 0.78, "density_g_per_cm3": 5.37, "volume_Å3_per_atom": 28.5, "magnetic_order": "antiferromagnetic", "kind_of_order_is_decided_in_this_method": false, "net_moment_μB_per_formula_unit": 0.0, "formation_energy_with_spin_orbit_eV_per_atom": -1.44, "band_gap_with_spin_orbit_eV": 0.0, "states_at_fermi_level_with_spin_orbit_per_eV_per_atom": 0.33, "dimensions_of_bonding": 3, "is_polar": false, "nearest_neighbours_Å": {"Sc–Te": 2.88}, "neighbours": {"Sc1": "6 Te (2 at 2.90 and 4 at 2.94 Å) and 2 Sc at 3.42 Å [ScTe₆ octahedron]", "Sc2": "6 Te (2 at 2.88, 1 at 2.91 and 3 at 2.98 Å) and 1 Sc at 3.42 Å [ScTe₆ octahedron, angles 85 to 95°]", "Te1": "4 Sc (2 at 2.88, 1 at 2.90 and 1 at 2.91 Å)", "Te2": "5 Sc (2 at 2.94 and 3 at 2.98 Å)"}, "lowest_mixture_of_other_formulas": [{"formula": "Sc5Te6", "space_group": "P-3m1", "share_of_atoms": 0.524, "formation_energy_eV_per_atom": -1.443, "structure_is_by_analogy": true}, {"formula": "Sc2Te3", "space_group": "Fddd", "share_of_atoms": 0.476, "formation_energy_eV_per_atom": -1.442, "structure_is_from": "the Materials Project"}], "energy_above_that_mixture_meV_per_atom": -7}, "structure": {"cell": {"a": 15.221, "b": 4.114, "c": 7.209, "beta": 117.87}, "sites": [["Sc", "2a", 0, 0, 0], ["Sc", "4i", 0.254, 0, 0.2735], ["Te", "4i", 0.1182, 0, 0.4528], ["Te", "4i", 0.3709, 0, 0.0373]], "relaxed_in": "r²SCAN+rVV10", "before_relaxation": {"source": "a calculated one from the Alexandria database", "space_group": "C2/m", "cell": {"a": 15.358, "b": 4.122, "c": 7.239, "beta": 117.91}, "sites": [["Sc", "2a", 0, 0, 0], ["Sc", "4i", 0.2532, 0, 0.2728], ["Te", "4i", 0.1185, 0, 0.4531], ["Te", "4i", 0.3716, 0, 0.0396]]}}, "notes_on_the_results": {"notes": ["Through its 6 Te, Sc1 shares faces with 2 Sc, edges with 2 Sc, and corners with 12 Sc (Sc–Te–Sc 129 to 131°). Through its 6 Te, Sc2 shares a face with 1 Sc, edges with 6 Sc, and corners with 6 Sc (Sc–Te–Sc 129 to 131°).", "The crystal lies 5 meV per atom above another structure of this formula, one built by analogy with a form of Y₃Te₄, in space group Pbam. That structure has a formation energy of −1.455 eV per atom and 28.5 Å³ per atom, and is listed with 14 atoms in its primitive cell. On its own mesh of k-points, that structure's gap is zero in r²SCAN+rVV10.", "The relaxed crystal is itself among the listed phases, one from Alexandria.", "The magnetic order is undecided, since the lowest states are too close to rank with confidence. DFT often gives a metal weak moments that the real one lacks, so this one's may not be real."]}, "run_times": {"relaxation_and_ground_state": ["The learned potential PET-MAD, first guess at the structure, which DFT may not use (7 atoms): 15 s on 4 vCPUs (AMD EPYC).", "r²SCAN+rVV10 single point, 2 runs (7 atoms): 11 s (48 k-points, spin-polarised) and 11 s (200 k-points, light settings) on 4 vCPUs (AMD EPYC).", "r²SCAN+rVV10 single point, 16 runs (spin-polarised): from 9 s (7 atoms, 200 k-points, light settings) to 31 s (7 atoms, 480 k-points) on 16 vCPUs (AMD EPYC), summing to 4.8 min.", "r²SCAN+rVV10 relaxation, 2 runs (7 atoms): 16 s (480 k-points, 4 steps) and 18 s (200 k-points, spin-polarised, 5 steps) on 16 vCPUs (AMD EPYC).", "r²SCAN+rVV10 single point with band energies (14 atoms, 240 k-points, bands at 205 k-points, spin-polarised): 65 s on 16 vCPUs (AMD EPYC).", "r²SCAN+rVV10 single point with density of states (14 atoms, 54 k-points, 432-point k-mesh for the density of states, spin-polarised): 27 s on 16 vCPUs (AMD EPYC).", "r²SCAN+rVV10+SOC single point with density of states (14 atoms, 54 k-points, 432-point k-mesh for the density of states): 8.9 min on 16 vCPUs (AMD EPYC).", "Together these used 4.2 vCPU-hours."]}}